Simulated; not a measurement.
{"formula": "K2BaMo2O8", "space_group": "R-3m", "property": "electric field gradients and quadrupole couplings", "method": {"name": "r²SCAN", "program": "dft", "known_error": "In our tests on 74 crystals, 83 quadrupole couplings of various elements lay typically 10% from the measured ones, and within 25% four times in five, though small ones can be far off."}, "notes": ["The gradients are for atoms at rest. Vzz is the tensor's principal value of largest size. A coupling is the size of eQVzz/h, for the isotope's tabulated quadrupole moment Q (Stone, IAEA, INDC(NDS)-0833, 2021). A site's number counts its element's sites in the structure's order.", "The remaining notes are on the crystal's structure and ground state.", "In a wide-gap oxide of Ti, V, Nb, Ta, Mo or W, the gap in r²SCAN is typically 0 to 15% below the measured edge of absorption, by our tests."], "structure": {"cell": {"a": 5.999, "c": 21.411}, "sites": [["K", "6c", 0, 0, 0.1963], ["Ba", "3a", 0, 0, 0], ["Mo", "6c", 0, 0, 0.4041], ["O", "6c", 0, 0, 0.3217], ["O", "18h", 0.1613, 0.8387, 0.5694]], "relaxed_in": "r²SCAN", "starting_structure": "a calculated one from the Materials Cloud three-dimensional crystals database, as copied in the data set Massive Atomic Diversity"}, "values": {"sites": {"K": {"Vzz_1e21_V_per_m2": -2.55, "asymmetry": 0.0, "Vzz_axis": "along c (towards a neighbouring O)", "isotope": "39K", "quadrupole_coupling_size_MHz": 3.72, "highest_NQR_line_MHz": 1.86}, "Ba": {"Vzz_1e21_V_per_m2": -21.4, "asymmetry": 0.0, "isotope": "137Ba", "quadrupole_coupling_size_MHz": 122, "highest_NQR_line_MHz": 61.1}, "Mo": {"Vzz_1e21_V_per_m2": 2.3, "asymmetry": 0.0, "isotope": "95Mo", "quadrupole_coupling_size_MHz": 1.22, "highest_NQR_line_MHz": 0.367}, "O1": {"Vzz_1e21_V_per_m2": 0.46, "asymmetry": 0.0, "isotope": "17O", "quadrupole_coupling_size_MHz": 0.285, "highest_NQR_line_MHz": 0.086}, "O2": {"Vzz_1e21_V_per_m2": 1.24, "asymmetry": 0.01, "isotope": "17O", "quadrupole_coupling_size_MHz": 0.768, "highest_NQR_line_MHz": 0.23}}}, "ground_state": {"method": "r²SCAN", "program": "dft", "energy_above_hull_meV_per_atom": 0, "magnetic_order": "none"}, "run_times": {"this_property": ["r²SCAN single point with electric field gradients (13 atoms, 196 k-points): 11 s on 4 vCPUs (AMD EPYC)."]}}